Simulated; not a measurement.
{"formula": "CaGeSiO5", "space_group": "C2/c", "property": "point defect", "of": {"defect": "Li on Ca's site"}, "method": {"name": "r²SCAN supercell at one k-point, searched from several starting structures in PBEsol, corrected for its size, and set against HSE06's band edges", "program": "VASP 6.6.1, with our DFT code for the band edges and the permittivity, and pydefect 0.10.1 for the correction", "known_error": "Twenty-four acceptors' levels were 0.26 eV from measured ones on average, and mostly too deep, and localised holes were up to 0.8 eV too deep; formation energies were 0.5 eV off for Schottky and Frenkel pairs, nearly all in halides, and a like calculation of neutral oxygen vacancies was 0.8 eV off."}, "notes": ["Charges from +1 to −1 were calculated, in a supercell of 80 atoms whose images lie 9.6 Å apart. There, at one mean-value k-point, away from Γ, VASP relaxed ten defect structures with PBEsol, and then, with r²SCAN, the best at each charge that the defect held. A relaxation stops, often at its first step in the second functional, once it is predicted to gain under 4 meV more in the first or 8 meV in the second, and that gain is counted. One that runs out of steps may have up to 50 meV left. The size correction (after Kumagai and Oba) uses a static permittivity of 9.5 to 11.9 by axis.", "The remaining notes are on the crystal's structure and ground state.", "The gap in r²SCAN is typically 20 to 30% too narrow, by our tests."], "caution": "Some of these results are doubtful; see the notes after them.", "structure": {"cell": {"a": 6.483, "b": 8.606, "c": 6.767, "beta": 113.52}, "sites": [["Ca", "4e", 0, 0.3326, 0.25], ["Ge", "4a", 0, 0, 0], ["Si", "4e", 0, 0.6843, 0.25], ["O", "4e", 0, 0.0714, 0.25], ["O", "8f", 0.1014, 0.2063, 0.6121], ["O", "8f", 0.1887, 0.433, 0.9148]], "relaxed_in": "r²SCAN", "starting_structure": "a calculated one from the Open Quantum Materials Database"}, "values": {"host_band_gap_eV": 5.72, "stable_charges": [0, -1], "further_charges_may_be_stable": true, "transition_levels": [{"charges": "0/-1", "above_valence_band_eV": 1.55, "below_conduction_band_eV": 4.17, "kind": "hole localised at the defect"}], "formation_energy_with_fermi_level_at_valence_band_top_eV": {"+1": 2.62, "0": 1.63, "-1": 3.17}, "formation_energy_with_fermi_level_in_mid_gap_eV": 0.31, "growth_for_these_energies": {"favours_the_defect": "most", "chemical_potentials_from_elements_at_0_K_eV": {"Li": -3.09, "Ca": -6.27}, "in_equilibrium_with": ["O₂ gas at 1000 K and 1 bar", "solid GeO₂ from the Materials Project", "solid Li₂Si₂O₅ from the Materials Project"]}, "unpaired_electrons": {"0": 1, "-1": 0}, "capture_of_a_carrier": {"charge_before": 0, "captures": "electron", "zero_phonon_line_eV": 4.17, "relaxation_energy_eV": 1.39, "mean_phonon_energy_meV": 68, "huang_rhys_factor": 20.5, "classical_barrier_to_nonradiative_capture_eV": 1.4, "emission_peak_if_radiative_eV": 2.79, "emission_width_at_300_K_eV": 0.78}}, "ground_state": {"method": "r²SCAN", "program": "our DFT code", "energy_above_hull_meV_per_atom": 0, "magnetic_order": "none"}, "notes_on_the_results": {"notes": ["Aligned by the mean electrostatic potential, HSE06's valence-band top lies 0.87 eV below r²SCAN's, and its conduction-band bottom 0.32 eV above r²SCAN's, whose gap is 4.53 eV with the supercell's settings. Unless it is said below, a deep level stays put while those edges move, so its depth changes by that edge's shift.", "At the level (0/−1) the hole is localised on a single O (one with 2 Ge and 1 Li neighbours). Its energy is taken from the orbital that it empties, in the distorted cell with that orbital filled, since r²SCAN would spread it out, and moves with the valence-band top from r²SCAN to HSE06. It isn't known whether the defect can turn positive, since no starting structure put a second hole into the first one's distortion.", "At a charge of −1, it has 4 O at 1.96 to 2.38 Å, where Ca had 7 O at 2.25 to 2.52 Å (of which 3 O are now 2.66 to 2.90 Å away), and lies 0.4 Å off the site. At a charge of 0 the defect has the localised hole. 81% of its orbital is on one O, with 6% on another O nearby. The first O's 2 bonds to Ge, of 1.80 Å, lengthen by 0.10 Å, and its bond to Li, of 1.96 Å, lengthens by 0.22 Å.", "At a charge of 0 the defect can capture an electron from the conduction-band bottom, which frees 4.17 eV. The atoms then move, by 2.2 amu^½ Å in mass-weighted distance, and give 1.39 eV to phonons, so the emission peaks at 2.79 eV. Of that relaxation, 0.42 eV is the correction for the cell's size, mostly for the ions' polarisation beyond it. The motion and its forces are only those within the cell. By the forces that set off that motion, the phonons' mean energy is 68 meV, and so the Huang–Rhys factor is 21. That makes the band 0.72 eV wide at half its height in the cold, and 0.78 eV at 300 K. The two states' parabolas cross 1.4 eV up, which is the classical barrier to capture without light. Any error in HSE06's gap passes into these energies. Stiff modes rule the phonons' mean energy, so the Huang–Rhys factor is a lower bound. The electron is taken from its band's edge, though by this method it first traps itself in this crystal, by 0.30 eV, which would lower the zero-phonon line by as much. In our tests in GaN, this method's emission peaks were 0.15 to 0.9 eV too low.", "By this method a hole also traps itself in the perfect crystal, by 0.95 eV, so no more than the rest of its depth binds it to the defect.", "O₂ is taken as no richer than at 1000 K and 1 bar, and all else is at 0 K. With the Fermi level less than 2.55 eV below the conduction-band bottom its energy is below zero, so it would form until it had pushed the Fermi level back.", "Only the nearest neighbours are listed, so longer bonds may be left out. HSE06 often makes so wide a gap too narrow, by a few tenths of an eV or, in the widest, by over 2 eV, so levels may lie further from one edge or both than is given, and one just inside the true gap may be missed. The edges' error also passes into the formation energies of charged states, and of those with a shallow or localised carrier."]}, "run_times": {"this_property": ["Our DFT code, r²SCAN single point (16 atoms, 63 k-points): 8 s on 4 vCPUs (AMD EPYC).", "Our DFT code, HSE06 single point with band energies (16 atoms, 30 k-points, bands at 1 k-point): 46 s on 16 vCPUs (AMD EPYC).", "Our DFT code, r²SCAN single point with band energies (16 atoms, 135 k-points, bands at 4 k-points): 15 s on 4 vCPUs (AMD EPYC).", "Our DFT code, r²SCAN DFPT Γ-point phonons, permittivity and Born charges with their ground state (16 atoms, 63 k-points, further k-points of its own for the field's response): 18 s on 16 vCPUs (AMD EPYC).", "pydefect, finite-size charge corrections, 16 runs: 2 to 5 s each on 4 vCPUs, summing to 45 s.", "Its runs, timed or not, include those on the perfect crystal, and any on an element, but not those behind its hull of competing phases."]}}